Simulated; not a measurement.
{"formula": "YTaGe", "space_group": "I4/mmm", "property": "plasma frequency and Fermi velocity", "method": {"name": "r²SCAN", "program": "The DFT code and BoltzTraP2 26.3.1", "known_error": "In our tests on 28 metals, its plasma frequencies missed the measured ones by 13% in the median and were mostly too high, most of all in the magnets Fe and FeSn, at 1.7 and 2.6 times the measured."}, "notes": ["BoltzTraP2 interpolated the bands from 1309 irreducible k-points. The sums over the Fermi surface are at 300 K, without spin–orbit coupling. The plasma frequency is Drude's, unscreened. All electrons are taken to have one mean free path λ, which isn't calculated. Correlations that make electrons heavier are left out.", "These are the figures of the magnetic order that is given, and can change much with that order.", "The remaining notes are on the crystal's structure and ground state.", "r²SCAN can give a metal moments that are too large, or that the real one lacks, and can choose the wrong order."], "caution": "The crystal's structure or ground state is in some doubt; see the notes after the results.", "structure": {"cell": {"a": 4.001, "c": 15.821}, "sites": [["Y", "4e", 0, 0, 0.1752], ["Ta", "4c", 0, 0.5, 0], ["Ge", "4e", 0, 0, 0.3771]], "relaxed_in": "r²SCAN", "starting_structure": "a calculated one from the Alexandria database"}, "values": {"plasma_frequency_eV": 3.39, "rms_fermi_velocity_1e5_m_per_s": 4.13, "resistivity_times_mean_free_path_1e-16_ohm_m2": 19.5, "lowest_plasma_frequency_eV": 1.77, "highest_plasma_frequency_eV": 3.96, "resistivity_times_mean_free_path_along_best_axis_1e-16_ohm_m2": 14.8, "resistivity_times_mean_free_path_along_worst_axis_1e-16_ohm_m2": 55.5}, "ground_state": {"method": "r²SCAN", "program": "dft", "energy_above_hull_meV_per_atom": 37, "magnetic_order": "antiferromagnetic"}, "notes_on_the_results": {"notes": ["The plasma frequency is 3.96 eV in the ab plane and 1.77 along c, with a root mean square of 3.39. On their own k-mesh, these sums have 0.54 states per eV and atom at the Fermi level.", "The resistivity times λ is 14.8 × 10⁻¹⁶ Ω m² in the ab plane and 55.5 along c, with a harmonic mean of 19.5.", "The remaining notes are on the crystal's structure and ground state.", "Another structure of this formula, one from OQMD in space group P4/nmm, lies 32 meV per atom below the crystal."]}, "run_times": {"this_property": ["r²SCAN single point with band energies, 10 runs (12 atoms, 392 k-points, spin-polarised): from 51 s (bands at 40 k-points) to 2.1 min (bands at 320 k-points) on 16 vCPUs (Intel Xeon), summing to 13 min.", "BoltzTraP2, band interpolation and Boltzmann transport, 5 runs (12 atoms, 16 bands): from 5 s (207 irreducible k-points) to 14 s (1,309 irreducible k-points) on 4 vCPUs (AMD EPYC), summing to 38 s.", "Together these used 3.4 vCPU-hours."]}}